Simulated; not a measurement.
{"formula": "Li2CdSnS4", "space_group": "Pmn2_1", "property": "doping limits", "method": {"name": "r²SCAN supercells of the charged native defects, at one k-point, corrected for their size, and set against HSE06's band edges", "program": "VASP 6.6.1, with our DFT code for the band edges and the permittivity, and pydefect 0.10.1 for the correction", "known_error": "Where two crystals' limits differed by 0.75 eV or more, the one with the lower value had reached the higher measured carrier density in 26 of 26 p-type pairs, mostly against three oxides, and 36 of 47 n-type ones, and in wide gaps the limits can be too hopeful by 0.7 eV or more."}, "notes": ["The limits are from vacancies of Li, Cd, Sn and S; the vacancy of a whole SnS₄ ion; interstitial Li, Cd, Sn and S; the antisites S on Li, S on Cd, S on Sn, Li on S, Cd on S, Cd on Li, Sn on Li, Sn on Cd, Li on Cd, Li on Sn, Cd on Sn and Sn on S. Net charges are in brackets, with any spin. With its electrons paired, each is taken at its usual charges, or, if it has none, at growing charges of both signs, up to one that is too great for it, and beyond 4 only as far as its ions' full charges lead. Unpaired electrons are tried where one of those states has a level for them. A listed state needn't be the defect's stable one anywhere in the gap, and at a high charge may include carriers that the host traps beside it. No molecular ion was calculated as an interstitial. The supercell has 48 atoms, and its images lie 9.6 Å apart. There, at one mean-value k-point, away from Γ, VASP relaxed 119 defect structures with PBEsol, and then, with r²SCAN, each defect's best at each charge that it held. A relaxation stops, often at its first step in the second functional, once it is predicted to gain under 4 meV more in the first or 8 meV in the second, and that gain is counted. One that runs out of steps may have up to 50 meV left. The size correction (after Kumagai and Oba) uses a static permittivity of 6.5 to 8.2 by axis.", "A limit is the Fermi level at which the first of these native defects costs nothing, and says nothing of whether a dopant dissolves or is shallow.", "The remaining notes are on the crystal's structure and ground state.", "The gap in r²SCAN is typically 20 to 30% too narrow, by our tests."], "values": {"host_band_gap_eV": 3.07, "p_type_limit_above_valence_band_eV": 0.99, "n_type_limit_below_conduction_band_eV": 0.57, "growth_for_these_limits": "the best for each doping"}, "structure": {"cell": {"a": 8, "b": 6.988, "c": 6.536}, "sites": [["Li", "4b", 0.2482, 0.1684, 0], ["Cd", "2a", 0, 0.3419, 0.5], ["Sn", "2a", 0, 0.6698, 0.9977], ["S", "2a", 0, 0.3424, 0.1089], ["S", "2a", 0, 0.6847, 0.63], ["S", "4b", 0.2408, 0.8375, 0.1257]], "relaxed_in": "r²SCAN", "starting_structure": "a measured one from the Crystallography Open Database"}, "ground_state": {"method": "r²SCAN", "program": "our DFT code", "energy_above_hull_meV_per_atom": 0, "magnetic_order": "none"}, "notes_on_the_results": {"notes": ["Aligned by the mean electrostatic potential, HSE06's valence-band top lies 0.41 eV below r²SCAN's, and its conduction-band bottom 0.18 eV above r²SCAN's, whose gap is 2.48 eV with the supercell's settings. These values leave out spin–orbit coupling, which narrows the ground state's gap by 0.02 eV. The chemical potentials are bounded by the crystal's competing phases, calculated in our DFT code with r²SCAN at 0 K. Any lower form of its own formula is ignored.", "p-type limit: 0.99 eV, counted from the valence-band top into the gap. With the Fermi level there, Cd on Li (+) costs nothing. This is in the growth that favours p-type doping most, with chemical potentials, counted from the elements at 0 K, of −2.27 eV for Li, −1.79 eV for Cd, −1.79 eV for Sn and 0.00 eV for S, in equilibrium with elemental S, solid Li₄CdSn₂S₇ from OQMD and solid Li₄SnS₄ from the Materials Project. The limit depends on how stable solid Li₄CdSn₂S₇ really is, for which only a predicted structure was used.", "In that growth, with the Fermi level at the valence-band top, the formation energies, in the order in which the donors would pin it, are −0.99 eV for Cd on Li (+), −0.86 eV for interstitial Li (+), −1.69 eV for Sn on Cd (2+), −1.43 eV for Sn on Li (3+), −0.60 eV for interstitial Cd (2+), −0.45 eV for Sn on Li (2+, spin 1/2), −0.15 eV for Sn on Cd (+, spin 1/2), −0.16 eV for the S vacancy (2+), −0.24 eV for Li on S (3+), 0.19 eV for the SnS₄ vacancy (4+), 0.36 eV for interstitial Sn (4+), 0.30 eV for interstitial Sn (3+, spin 1/2), 0.20 eV for S on Sn (2+), 0.21 eV for S on Li (2+, spin 1/2), 0.53 eV for Cd on S (4+), 0.30 eV for Li on S (2+, spin 1/2), 0.56 eV for S on Li (3+), 0.39 eV for interstitial Sn (2+), 0.65 eV for Cd on S (3+, spin 1/2), 0.67 eV for S on Cd (3+, spin 1/2), 0.50 eV for S on Cd (2+), 1.66 eV for S on Cd (4+), 0.95 eV for Cd on S (2+), 0.61 eV for S on Li (+), 0.63 eV for Sn on Li (+), 2.07 eV for the SnS₄ vacancy (3+, spin 1/2), 1.04 eV for S on Cd (+, spin 1/2), 1.06 eV for Li on S (+), 1.19 eV for S on Sn (+, spin 1/2), 1.60 eV for interstitial Cd (+, spin 1/2), 1.69 eV for the S vacancy (+, spin 1/2), 2.66 eV for interstitial Sn (+, spin 1/2) and 2.90 eV for Cd on S (+, spin 1/2). Where a defect costs more at a greater charge, by these energies it never takes that charge with the Fermi level in the gap. For a lower form of Li on S (3+), a lower form of Cd on S (2+) and a lower form of Cd on S (4+) there is only a rough estimate from PBEsol, by which each would pin the Fermi level later. Cd on Li (+) has 4 S at 2.53 Å, where Li had 4 S at 2.42 to 2.45 Å.", "n-type limit: 0.57 eV, counted from the conduction-band bottom into the gap. With the Fermi level there, Li on Cd (−) costs nothing. This is in the growth that favours n-type doping most, with chemical potentials, counted from the elements at 0 K, of −2.26 eV for Li, −1.11 eV for Cd, −0.47 eV for Sn and −0.50 eV for S, in equilibrium with solid CdS from the Materials Project, solid Sn₂S₃ from the Materials Project and solid SnS from the Materials Project.", "In that growth, with the Fermi level at the conduction-band bottom, the formation energies, in the order in which the acceptors would pin it, are −0.57 eV for Li on Cd (−), −0.34 eV for the Li vacancy (−), −0.05 eV for the Cd vacancy (2−), 0.14 eV for Cd on Sn (2−), 1.48 eV for Li on Sn (3−), 3.16 eV for the Sn vacancy (4−), 2.52 eV for interstitial S (3−, spin 1/2), 1.74 eV for interstitial S (2−), 3.01 eV for the Sn vacancy (3−, spin 1/2), 2.07 eV for the S vacancy (2−), 4.16 eV for Cd on S (4−), 2.25 eV for Li on Sn (2−, spin 1/2), 3.77 eV for Cd on S (3−, spin 1/2), 3.88 eV for Li on S (3−), 2.59 eV for Sn on S (2−), 1.35 eV for S on Li (−), 2.94 eV for Cd on S (2−), 1.58 eV for the Cd vacancy (−, spin 1/2), 3.18 eV for Li on S (2−, spin 1/2), 1.65 eV for Cd on Sn (−, spin 1/2), 1.71 eV for the S vacancy (−, spin 1/2), 2.18 eV for interstitial S (−, spin 1/2), 2.56 eV for Li on S (−), 2.72 eV for Sn on S (−, spin 1/2) and 3.17 eV for Cd on S (−, spin 1/2). Where a defect costs more at a greater charge, by these energies it never takes that charge with the Fermi level in the gap. For S on Li (3−) there is only a rough estimate from PBEsol, by which it would pin the Fermi level later. Li on Cd (−) has 4 S at 2.46 to 2.51 Å, where Cd had 4 S at 2.55 Å.", "HSE06 often falls short in a gap this wide. DD-RSH-CAM, a hybrid whose exact exchange follows the crystal's screening in r²SCAN, puts the band edges 3.9 eV apart, by our DFT code and without spin–orbit coupling. With its edges in place of HSE06's, the same defects would give a p-type limit of 1.48 eV and an n-type limit of 0.92 eV. In our tests on four oxides and nitrides, published n-type limits lay within about 0.2 eV of DD-RSH-CAM's, and three p-type ones between the two hybrids'."]}, "run_times": {"this_property": ["Our DFT code, r²SCAN single point (16 atoms, 36 k-points): 12 s on 4 vCPUs (Intel Xeon 6975P-C).", "Our DFT code, HSE06 single point (16 atoms, 36 k-points): 82 s on 16 vCPUs (AMD EPYC).", "Our DFT code, r²SCAN single point with band energies (16 atoms, 54 k-points, bands at 4 k-points): 20 s on 4 vCPUs (AMD EPYC).", "Our DFT code, r²SCAN DFPT Γ-point phonons, permittivity and Born charges with their ground state (16 atoms, 48 k-points, further k-points of its own for the field's response): 93 s on 16 vCPUs (Intel Xeon).", "pydefect, finite-size charge corrections, 177 runs: 2 to 3 s each on 4 vCPUs, summing to 6.4 min.", "Our DFT code, r²SCAN DFPT permittivity and Born charges with their ground state (16 atoms, 48 k-points, further k-points of its own for the field's response): 51 s on 16 vCPUs (AMD EPYC).", "Our DFT code, RPA@r²SCAN dielectric matrix at one q-point with its ground state (16 atoms, 2 k-points, 1,524 empty bands, 150 eV screening cutoff): 48 s on 16 vCPUs (Intel Xeon).", "Our DFT code, DD-RSH-CAM single point (16 atoms, 36 k-points): 97 s on 16 vCPUs (AMD EPYC).", "Its runs, timed or not, include those on the perfect crystal, and any on an element, but not those behind its hull of competing phases."]}}